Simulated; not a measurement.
{"formula": "CuTaF6", "space_group": "R-3", "property": "Bader charges", "method": {"name": "r²SCAN, with Bader's analysis of the density", "program": "our DFT code", "known_error": "In our tests on over 100 crystals, our DFT code's and VASP's mean charges of an element differed by 0.01 e in the median, and by about 0.3 e at most, in perchlorates, where our DFT code's match a calculation with all the electrons."}, "notes": ["A Bader charge is not an oxidation state: in a salt it's usually smaller, and in an alloy it also counts how the atoms share the space.", "Our own script averages the atoms' charges, and gives any maximum of the density on a bond between two like atoms of a non-metal or metalloid to those atoms.", "The values leave out spin–orbit coupling.", "The remaining notes are on the crystal's structure and ground state.", "r²SCAN puts Cu's and Ag's filled d levels too high, so such a compound's gap is typically 1 to 2 eV too narrow, and can close."], "values": {"mean_charges_e": {"Cu": 0.97, "Ta": 3.23, "F": -0.7}, "mean_basin_volumes_Å3": {"Cu": 11.7, "Ta": 8.9, "F": 15.1}}, "structure": {"cell": {"a": 5.181, "c": 14.445}, "sites": [["Cu", "3a", 0, 0, 0], ["Ta", "3b", 0, 0, 0.5], ["F", "18f", 0.0219, 0.3772, 0.2438]], "relaxed_in": "r²SCAN", "starting_structure": "a calculated one from the Alexandria database"}, "ground_state": {"method": "r²SCAN", "program": "our DFT code", "energy_above_hull_meV_per_atom": 55, "magnetic_order": "none"}, "run_times": {"this_property": ["Our DFT code, r²SCAN single point with Bader charges (8 atoms, 7×7×7 k-mesh): 11 s on 4 vCPUs (AMD EPYC)."]}}